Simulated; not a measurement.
{"material": "amorphous Sb₅₀As₁₆Te₃₄", "family": "selector and phase-change alloys", "design": {"base": "Sb", "second": "Te", "second_percent": 34, "third": "As", "third_percent": 16, "fourth": null, "fourth_percent": 0}, "nominal_atomic_percent": {"As": 16.0, "Sb": 50.0, "Te": 34.0}, "method": "One cell of this glass, which learned potentials quenched from the melt and DFT then relaxed. One cell's values scatter about the glass's. The melts were cooled under a load, which was chosen to bring six trial glasses near their measured densities. So fast a quench leaves more disorder than a real glass has, and the composition may really crystallise or unmix. The cells were relaxed in r²SCAN+rVV10 at one k-point, without spin, first by VASP and then more tightly by our DFT code, which moved this cell's atoms by up to 0.15 Å. The density, the neighbours, the spectrum and HSE06's levels are our DFT code's, of the cells as it left them. The moduli, the formation energy and any dielectric constant are VASP's, of the cells as VASP had left them. A cell counts as relaxed if no force is over 0.15 eV/Å. A learned potential proposes how the ions follow a strain or a field, and directions in which it slides are pinned. That can leave one cell's modulus a fifth too high. The moduli are Voigt's averages, an upper bound. Neighbours are counted within 0.4 Å of the sum of their covalent radii but not across four-membered rings, and their means are over the atoms. The mean bond length averages each kind of bond's median. The formation energy is from the elements' crystals and molecules, whose runs had their own cutoff and k-meshes, with no correction. The electrons' responses are plain r²SCAN's. The spectrum is our DFT code's, of independent electrons on a 2×2×2 mesh, with the empty bands raised by HSE06's shift. Tauc's line is fitted where α is 100,000 to 400,000 per cm. The index is at 1550 nm, from that spectrum alone. The index leaves out the defects' absorption, below the Tauc gap or under 0.25 eV in r²SCAN. A nearly gapless cell's index can be a fifth from the others'. In plain r²SCAN this cell's gap is 0.34 eV at Γ, but 0.26 eV on the spectrum's mesh, so a gap at Γ overstates its band gap.", "check_against_measurements": {"summary": "Against measurements on chalcogenide films and glasses, this method's mean error, and its root-mean-square error in a change, were: density 3% low and 4% (32 cases, and 1 with no value); Young's modulus 14% low and 20% (32 cases); index 7% high and 11% (18 cases); dielectric constant κ 4% high and 24% (8 cases, and 2 with no value); Tauc gap 22% low and 29% (27 cases). Over amorphous materials of all sorts, they were 1% high and 2% for 50 bond lengths, and 1% high and 13% for 53 coordination numbers. Between like materials the Tauc gap did no better than predicting no change. There were too few cases to judge dielectric constant κ. No formation energy or thermal conductivity was compared. The check didn't have our DFT code's relaxation, spectra and levels, so the errors with those are untested.", "properties": {"density": {"bar": "met", "least_change_taken_as_resolved": "10%"}, "Young's modulus": {"bar": "missed, with an error in a change of 20%, against a bar of 13% and 44% for predicting no change", "least_change_taken_as_resolved": "22%"}, "refractive index": {"bar": "missed, with an error in a change of 11%, against a bar of 3.5% and 22% for predicting no change", "least_change_taken_as_resolved": "13%"}, "mean bond length": {"bar": "missed, with an error in a change of 2.7% among films, against a bar of 2% and 22% for predicting no change", "least_change_taken_as_resolved": "4%"}, "mean coordination number": {"bar": "missed, with an error in a change of 13% (15% among films), against a bar of 10% and 69% for predicting no change", "least_change_taken_as_resolved": "17%"}}, "failed": {"Tauc gap, between like materials": "an error in a change of 29%, against a bar of 9% and 24% for predicting no change"}}, "atoms_in_the_cell": {"As": 16, "Sb": 50, "Te": 34}, "density_g_per_cm3": 5.832, "youngs_modulus_gpa": null, "mean_coordination": 2.9, "mean_bond_length_angstrom": 2.824, "formation_energy_ev_per_atom": 0.064, "refractive_index": 5.204, "tauc_gap_ev": 0.504, "bulk_modulus_gpa": null, "shear_modulus_gpa": null, "hse06_gap_between_levels_at_gamma_ev": 0.523, "failures": ["It gave no response to a field. As VASP had left it, its gap in r²SCAN is under 0.25 eV on the spectrum's finer mesh, which is too narrow for a finite field, and its response is left out."], "structure_from_the_learned_potential": {"cubic_cell_side_angstrom": 14.606, "positions_angstrom": {"As": [[4.263, 4.345, 13.472], [1.84, 6.867, 12.722], [13.07, 1.809, 13.595], [1.629, 11.87, 1.49], [0.669, 4.211, 14.397], [3.563, 9.41, 10.294], [12.148, 3.935, 12.854], [2.878, 3.93, 0.884], [4.227, 6.8, 13.336], [0.098, 9.134, 10.066], [0.89, 9.604, 2.188], [0.404, 10.347, 7.942], [10.536, 6.204, 5.239], [1.672, 10.601, 11.279], [12.6, 13.202, 7.282], [0.062, 12.712, 8.59]], "Sb": [[7.587, 9.128, 5.562], [9.315, 7.484, 7.238], [6.94, 11.135, 8.723], [1.466, 9.41, 13.625], [6.691, 10.476, 1.674], [5.713, 6.822, 11.024], [9.644, 14.46, 8.249], [11.706, 4.722, 7.16], [3.838, 8.615, 4.602], [6.697, 4.283, 0.024], [12.29, 13.203, 11.325], [1.992, 7.057, 10.041], [8.311, 3.54, 3.466], [7.71, 1.974, 6.175], [12.954, 7.047, 8.445], [2.202, 13.031, 3.883], [1.648, 14.278, 6.998], [9.043, 1.135, 11.971], [10.829, 7.404, 0.053], [0.503, 1.724, 11.522], [3.105, 9.918, 7.699], [3.01, 7.946, 1.95], [5.894, 10.286, 11.327], [10.279, 4.529, 0.102], [8.547, 8.1, 13.063], [11.169, 14.522, 13.61], [10.409, 13.703, 4.112], [8.916, 12.492, 6.247], [10.078, 12.144, 0.948], [6.828, 2.652, 10.315], [10.809, 3.093, 10.733], [14.147, 6.239, 1.173], [3.937, 0.668, 3.12], [1.384, 3.915, 7.381], [8.971, 6.409, 2.706], [12.78, 1.074, 9.893], [9.488, 12.871, 10.614], [14.436, 0.173, 3.911], [12.326, 10.316, 0.954], [5.537, 13.288, 11.599], [5.659, 5.277, 7.189], [12.173, 4.437, 2.293], [1.469, 5.895, 3.274], [7.248, 1.447, 14.266], [14.051, 2.401, 1.398], [0.03, 7.31, 5.357], [4.147, 12.948, 14.114], [13.614, 0.994, 6.636], [12.847, 7.202, 12.637], [2.9, 13.182, 10.316]], "Te": [[2.815, 1.26, 0.558], [4.905, 1.55, 12.127], [13.877, 4.238, 5.426], [6.079, 8.55, 7.928], [1.115, 9.981, 4.801], [5.636, 3.695, 2.661], [11.045, 6.756, 10.508], [11.292, 9.627, 7.327], [13.774, 12.79, 1.139], [10.954, 1.646, 5.189], [6.787, 0.329, 8.531], [12.942, 10.075, 12.78], [12.054, 8.132, 4.291], [6.475, 6.837, 4.308], [4.969, 2.788, 6.103], [2.699, 6.32, 6.671], [9.421, 1.647, 1.649], [6.303, 13.392, 1.303], [4.404, 12.402, 7.602], [7.111, 14.049, 4.731], [8.361, 4.466, 7.896], [12.866, 12.257, 4.828], [7.89, 5.199, 11.907], [6.994, 7.398, 0.763], [14.537, 4.817, 9.714], [9.804, 10.111, 9.722], [1.033, 13.775, 12.51], [5.093, 11.062, 4.057], [2.679, 1.209, 9.217], [8.458, 11.013, 13.521], [1.899, 2.259, 4.343], [9.2, 10.291, 3.05], [4.431, 4.541, 9.748], [4.324, 10.065, 14.105]]}}, "structure_relaxed_by_dft": {"cubic_cell_side_angstrom": 14.903, "positions_angstrom": {"As": [[4.185, 4.382, 13.828], [1.97, 7.072, 12.983], [13.398, 1.92, 13.774], [1.58, 12.098, 1.548], [0.614, 4.435, 14.723], [3.765, 9.571, 10.525], [12.524, 4.018, 12.89], [2.799, 4.098, 0.967], [4.364, 6.83, 13.58], [0.309, 9.418, 10.333], [0.802, 9.891, 2.411], [0.601, 10.553, 8.156], [10.797, 6.244, 5.357], [1.946, 10.842, 11.56], [12.976, 13.318, 7.391], [0.143, 12.884, 8.777]], "Sb": [[7.786, 9.13, 5.723], [9.521, 7.49, 7.341], [7.132, 11.445, 8.934], [1.656, 9.622, 13.879], [6.956, 10.75, 1.677], [5.826, 6.708, 11.275], [9.976, 14.752, 8.44], [12.046, 5.092, 7.439], [3.915, 8.802, 4.542], [6.567, 4.174, 0.173], [12.402, 13.583, 11.73], [2.086, 7.258, 10.293], [8.291, 3.718, 3.498], [7.775, 2.084, 6.118], [13.21, 7.437, 8.699], [2.127, 13.386, 3.909], [1.666, 14.501, 7.208], [9.457, 1.345, 12.153], [10.995, 7.444, 14.852], [0.571, 1.699, 11.715], [3.315, 10.179, 7.929], [2.813, 8.147, 1.959], [6.062, 10.498, 11.499], [10.588, 4.56, 14.725], [8.623, 8.192, 13.407], [11.402, 0.169, 13.974], [10.364, 14.092, 4.292], [9.266, 12.655, 6.521], [10.395, 12.117, 0.892], [7.128, 2.687, 10.62], [11.323, 3.026, 10.724], [14.291, 6.428, 1.204], [3.707, 0.805, 3.097], [1.322, 4.088, 7.504], [8.949, 6.582, 2.793], [13.199, 0.939, 10.097], [9.633, 13.399, 10.943], [14.598, 0.053, 4.021], [12.728, 10.401, 0.863], [5.618, 13.407, 11.734], [5.686, 5.267, 7.373], [12.325, 4.517, 2.11], [1.312, 6.103, 3.307], [7.383, 1.343, 14.531], [14.314, 2.54, 1.301], [14.883, 7.456, 5.476], [4.264, 13.256, 14.332], [14.024, 0.833, 6.775], [13.044, 7.357, 12.847], [2.886, 13.432, 10.593]], "Te": [[2.736, 1.476, 0.5], [5.273, 1.498, 12.349], [14.079, 4.442, 5.606], [6.363, 8.851, 8.154], [1.289, 10.113, 4.969], [5.572, 3.825, 2.81], [11.261, 6.988, 10.693], [11.381, 9.726, 7.54], [14.003, 12.912, 1.144], [10.806, 1.642, 5.594], [7.179, 0.522, 8.495], [13.34, 10.19, 13.003], [12.289, 8.194, 4.379], [6.592, 6.899, 4.446], [4.87, 2.836, 6.331], [2.733, 6.393, 6.775], [9.439, 1.814, 1.812], [6.377, 13.954, 1.266], [4.542, 12.67, 7.855], [7.427, 14.058, 4.851], [8.487, 4.412, 7.79], [13.159, 12.429, 4.918], [7.988, 5.15, 12.266], [7.041, 7.595, 0.859], [14.87, 5.07, 9.885], [10.053, 10.514, 9.935], [1.055, 14.027, 12.766], [5.352, 11.181, 4.05], [2.669, 1.166, 9.442], [8.751, 11.101, 13.712], [1.699, 2.308, 4.399], [9.423, 10.651, 3.116], [4.584, 4.533, 9.942], [4.458, 10.403, 14.457]]}}, "structure_as_vasp_had_left_it": {"cubic_cell_side_angstrom": 14.905, "positions_angstrom": {"As": [[4.184, 4.38, 13.811], [1.964, 7.08, 12.988], [13.399, 1.923, 13.789], [1.579, 12.105, 1.555], [0.611, 4.443, 14.715], [3.749, 9.582, 10.524], [12.507, 4.027, 12.93], [2.802, 4.101, 0.958], [4.363, 6.833, 13.573], [0.288, 9.429, 10.334], [0.797, 9.889, 2.404], [0.574, 10.565, 8.154], [10.792, 6.204, 5.379], [1.929, 10.86, 11.556], [12.971, 13.361, 7.424], [0.148, 12.906, 8.78]], "Sb": [[7.791, 9.084, 5.723], [9.501, 7.43, 7.376], [7.117, 11.455, 8.914], [1.659, 9.639, 13.885], [6.953, 10.744, 1.677], [5.829, 6.721, 11.262], [9.991, 14.741, 8.426], [12.06, 5.082, 7.469], [3.919, 8.784, 4.546], [6.58, 4.173, 0.149], [12.432, 13.581, 11.706], [2.074, 7.264, 10.292], [8.303, 3.678, 3.483], [7.787, 2.01, 6.062], [13.199, 7.469, 8.69], [2.148, 13.378, 3.933], [1.668, 14.531, 7.201], [9.458, 1.325, 12.143], [10.999, 7.471, 14.872], [0.583, 1.723, 11.729], [3.295, 10.183, 7.921], [2.817, 8.148, 1.948], [6.058, 10.5, 11.497], [10.564, 4.577, 14.767], [8.625, 8.216, 13.408], [11.416, 0.141, 13.966], [10.479, 14.002, 4.288], [9.221, 12.661, 6.497], [10.378, 12.157, 0.911], [7.143, 2.689, 10.611], [11.311, 3.051, 10.748], [14.294, 6.442, 1.196], [3.732, 0.798, 3.075], [1.333, 4.088, 7.544], [8.937, 6.57, 2.796], [13.207, 0.976, 10.098], [9.652, 13.369, 10.928], [14.645, 0.107, 4.027], [12.716, 10.431, 0.872], [5.634, 13.421, 11.735], [5.715, 5.238, 7.363], [12.33, 4.537, 2.137], [1.318, 6.096, 3.302], [7.39, 1.336, 14.516], [14.318, 2.55, 1.317], [14.898, 7.443, 5.493], [4.249, 13.274, 14.328], [14.02, 0.874, 6.79], [13.047, 7.371, 12.856], [2.898, 13.442, 10.59]], "Te": [[2.715, 1.472, 0.488], [5.273, 1.502, 12.344], [14.099, 4.436, 5.626], [6.34, 8.848, 8.144], [1.284, 10.109, 4.967], [5.577, 3.785, 2.785], [11.257, 7.001, 10.698], [11.373, 9.708, 7.506], [14.004, 12.942, 1.169], [10.836, 1.593, 5.558], [7.185, 0.521, 8.499], [13.338, 10.214, 13.009], [12.274, 8.181, 4.429], [6.568, 6.859, 4.446], [4.885, 2.799, 6.328], [2.739, 6.396, 6.788], [9.464, 1.784, 1.784], [6.354, 13.979, 1.273], [4.517, 12.683, 7.846], [7.379, 14.083, 4.84], [8.509, 4.401, 7.778], [13.135, 12.476, 4.936], [7.996, 5.158, 12.268], [7.032, 7.612, 0.862], [14.864, 5.072, 9.911], [10.026, 10.499, 9.909], [1.056, 14.036, 12.768], [5.38, 11.159, 4.087], [2.676, 1.183, 9.456], [8.731, 11.125, 13.723], [1.731, 2.321, 4.401], [9.427, 10.623, 3.11], [4.581, 4.536, 9.939], [4.466, 10.41, 14.448]]}}, "electronic_dielectric_constant": null, "notes_on_the_results": {"why_null": "Values of youngs_modulus_gpa, bulk_modulus_gpa and shear_modulus_gpa that aren't known to be sound are left out."}, "run_times": ["melt and quench on a learned NEP in LAMMPS, and an anneal on PET-MAD-S 1.6, 6 runs (100 atoms): 983 to 1,338 s each on 4 vCPUs (AMD EPYC).", "r²SCAN+rVV10 relaxation in our DFT code, 6 runs (100 atoms): 131 to 467 s each on 8 vCPUs (Intel Xeon).", "r²SCAN optical spectrum and HSE06 levels in our DFT code, 6 runs (100 atoms): 124 to 276 s each on 16 vCPUs (AMD EPYC, Intel Xeon)."]}